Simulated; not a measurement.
{"formula": "V6MnFe5", "space_group": "Immm", "property": "relaxed structure and formation energy", "method": {"name": "r²SCAN", "program": "dft", "known_error": "On magnetic metals in our tests, it missed measured formation enthalpies by 0.08 eV per atom and volumes by 2% on average. Its competing phases and elements may have used any of our builds. Put on one zero, their energies agreed within 0.13 meV per atom in nine of ten, but about one magnetic run in fifty ended in another state."}, "notes": ["A learned potential took the relaxation's first steps, and DFT finished it. No distortion of lower symmetry was looked for, except any that an order of spins or orbitals brings, so the crystal may be unstable against one.", "The hull is built from a list of measured and predicted phases of these elements, in the same method. Most of those were relaxed by a learned potential and then loosely by DFT, which in a few left the potential's cell as it was.", "In our tests the cohesive energies of 22 transition metals missed by 0.4 eV per atom on average, and a compound carries its elements' errors in proportion.", "The states at the Fermi level are averaged over about 0.1 eV.", "A label such as V1 counts that element's sites, in the structure's order.", "The formation energy is relative to bcc V, antiferromagnetic δ-Mn (lower in r²SCAN than its usual form) and ferromagnetic bcc Fe.", "Our list of phases has no other structure of this formula, so none was compared.", "r²SCAN puts the magnetic metals Cr, Fe and Co too low in energy beside many of their compounds, so one that has been made can seem unstable, most of all where that element is among its competing phases. In our tests, the formation energies of CoSb, Co₂P, Zr₂Co, HfCo₂, FeGe, FeSi and Cr₃Si lay about 0.1 to 0.2 eV per atom above measured ones, but those of Pt's alloys with Cr or Fe (CrPt₃, FePt, FePt₃ and Fe₃Pt) lay about as far below.", "r²SCAN can give a metal moments that are too large, or that the real one lacks, and can choose the wrong order.", "r²SCAN's large moments on V made several metals' volumes over 5% too large in our tests."], "structure": {"cell": {"a": 4.178, "b": 5.909, "c": 12.533}, "sites": [["V", "4g", 0, 0.2516, 0], ["V", "8l", 0, 0.2492, 0.3326], ["Mn", "2b", 0, 0.5, 0.5], ["Fe", "2c", 0.5, 0.5, 0], ["Fe", "4i", 0, 0, 0.166], ["Fe", "4j", 0.5, 0, 0.3332]], "relaxed_in": "r²SCAN", "before_relaxation": {"source": "a calculated one from the Alexandria database", "space_group": "Immm", "cell": {"a": 4.07, "b": 5.741, "c": 12.215}, "sites": [["V", "4g", 0, 0.249, 0], ["V", "8l", 0, 0.2505, 0.334], ["Mn", "2b", 0, 0.5, 0.5], ["Fe", "2c", 0.5, 0.5, 0], ["Fe", "4i", 0, 0, 0.167], ["Fe", "4j", 0.5, 0, 0.3326]]}}, "values": {"formation_energy_eV_per_atom": -0.086, "energy_above_hull_meV_per_atom": 43, "cohesive_energy_eV_per_atom": 4.63, "band_gap_eV": 0.0, "states_at_fermi_level_per_eV_per_atom": 0.64, "unenhanced_sommerfeld_coefficient_mJ_per_K2_per_mol_of_atoms": 1.52, "density_g_per_cm3": 6.87, "volume_Å3_per_atom": 12.89, "magnetic_order": "ferrimagnetic", "kind_of_order_is_decided_in_this_method": true, "net_moment_μB_per_formula_unit": 4.19, "dimensions_of_bonding": 3, "is_polar": false, "nearest_neighbours_Å": {"V–Fe": 2.55, "V–Mn": 2.56}, "neighbours": {"V1": "6 Fe (4 at 2.55 and 2 at 2.56 Å), 2 Mn at 2.56 Å and 6 V (1 at 2.94, 4 at 2.96 and 1 at 2.97 Å)", "V2": "7 Fe (2 at 2.55 and 5 at 2.56 Å), 1 Mn at 2.57 Å and 6 V (2 at 2.94, 1 at 2.95 and 3 at 2.96 Å)", "Mn": "8 V (4 at 2.56 and 4 at 2.57 Å) and 6 Fe at 2.95 Å", "Fe1": "8 V (4 at 2.55 and 4 at 2.56 Å), 2 Mn at 2.95 Å and 4 Fe at 2.96 Å", "Fe2": "8 V (2 at 2.55 and 6 at 2.56 Å), 2 Mn at 2.95 Å and 4 Fe (2 at 2.95 and 2 at 2.96 Å)", "Fe3": "8 V (4 at 2.55 and 4 at 2.56 Å) and 6 Fe (2 at 2.95 and 4 at 2.96 Å)"}, "lowest_mixture_of_other_formulas": [{"formula": "VFe2", "space_group": "I4/mmm", "share_of_atoms": 0.5, "formation_energy_eV_per_atom": -0.127, "structure_is_by_analogy": true}, {"formula": "V3Fe", "space_group": "P4/mmm", "share_of_atoms": 0.333, "formation_energy_eV_per_atom": -0.085, "structure_is_by_analogy": true}, {"formula": "VMn", "space_group": "Pm-3m", "share_of_atoms": 0.167, "formation_energy_eV_per_atom": -0.224, "structure_is_from": "the Materials Project"}], "energy_above_that_mixture_meV_per_atom": 43}, "run_times": {"relaxation_and_ground_state": ["The learned potential PET-OMat, first guess at the structure, which DFT may not use (12 atoms): 10 s on 4 vCPUs (AMD EPYC).", "r²SCAN single point (12 atoms, 64 k-points, spin-polarised): 32 s on 4 vCPUs (AMD EPYC).", "r²SCAN relaxation, 2 runs (spin-polarised): 20 s (12 atoms, 243 k-points, 7 steps) and 56 s (24 atoms, 150 k-points, 10 steps) on 16 vCPUs (AMD EPYC).", "r²SCAN single point, 36 runs (12 atoms, 192 k-points, light settings): from 12 s to 60 s (spin-polarised) on 4 vCPUs (AMD EPYC), summing to 19 min.", "r²SCAN single point, 29 runs (spin-polarised): from 9 s (12 atoms, 192 k-points, light settings) to 46 s (24 atoms, 324 k-points) on 16 vCPUs, summing to 7.6 min.", "r²SCAN single point with band energies (12 atoms, 560 k-points, bands at 249 k-points, spin-polarised): 1.8 min on 16 vCPUs (Intel Xeon).", "Together these used 4.1 vCPU-hours."]}}